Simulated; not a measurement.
{"formula": "CuHg2InS4", "space_group": "Pmn2_1", "property": "Seebeck coefficient against doping and temperature", "of": {"carriers": "electrons"}, "method": {"name": "Boltzmann equation at a constant relaxation time, on r²SCAN's bands with spin–orbit coupling", "program": "The DFT code and BoltzTraP2 26.3.1", "known_error": "In our tests on six undoped semimetals at 300 K, it had the wrong sign in four, and missed the measured coefficients by 9 to 177 μV/K. In later tests with the DFT code on ScAs and WSi₂, whose bands overlap by over 1 eV, it had the right signs, and missed their small coefficients by up to 7 μV/K. In our tests on 18 doped crystals with gaps under 1 eV in r²SCAN, it missed 76 measured coefficients by 24 μV/K in the median, and nine in ten by under 100. Our checks add no k-points between the lines that a note describes, so a value can occasionally be off by several times what they show, above all where many bands cross near an edge, as in a supercell."}, "notes": ["The undoped values hang on the gap, and the coefficient above all on the assumption that electrons and holes have the same relaxation time.", "Each mass is that of one parabolic band with as many electrons and the same conductivity or Seebeck coefficient. Those are of the electrons alone, and count the undoped crystal's own among them.", "The values without an axis are for grains of all orientations side by side.", "While one sign of carrier conducts, the coefficient depends on how the relaxation time changes with energy, and not on its length. The second set of values has scattering in proportion to the density of states, which in doped crystals missed measurements by more, nearly always falling short, and sometimes had the wrong sign.", "Doping only moves the Fermi level in the static crystal's bands, which is crude at 10²¹ per cm³. Phonon drag and polarons are left out, and whether the crystal can be so doped or so heated isn't calculated.", "The remaining notes are on the crystal's structure and ground state.", "r²SCAN puts Cu's and Ag's filled d levels too high, so such a compound's gap is typically 0.6 to 1.1 eV too narrow, and can close."], "caution": "Some of these results are doubtful; see the notes after them.", "structure": {"cell": {"a": 8.022, "b": 7.059, "c": 6.648}, "sites": [["Cu", "2a", 0, 0.1621, 0], ["Hg", "4b", 0.2488, 0.3318, 0.4942], ["In", "2a", 0, 0.8377, 0.4979], ["S", "2a", 0, 0.1577, 0.6538], ["S", "2a", 0, 0.8601, 0.1239], ["S", "4b", 0.2359, 0.3202, 0.1069]], "relaxed_in": "r²SCAN", "starting_structure": "a calculated one from the Alexandria database"}, "values": {"net_doping_per_cm3": [1e+18, 1e+19, 1e+20, 1e+21], "seebeck_coefficient_microvolt_per_K": {"300 K": [null, -50, null, null], "600 K": [-83, -87, null, null], "900 K": [-82, -89, null, null]}, "seebeck_coefficient_with_scattering_by_density_of_states_microvolt_per_K": {"300 K": [null, null, null, null], "600 K": [null, null, null, null], "900 K": [-25, -20, null, null]}, "seebeck_coefficient_by_axis_microvolt_per_K": {"a": {"300 K": [null, -49, null, null], "600 K": [null, -84, null, null], "900 K": [-80, -87, null, null]}, "b": {"300 K": [null, null, null, null], "600 K": [null, -84, null, null], "900 K": [-79, -86, null, null]}, "c": {"300 K": [null, -54, null, null], "600 K": [-90, -92, null, null], "900 K": [-87, -94, null, null]}}, "conductivity_over_relaxation_time_1e18_per_ohm_m_s": {"300 K": [0.68, 2.5, null, null], "600 K": [1.7, 2.6, null, null], "900 K": [3.3, 3.7, null, null]}, "conductivity_over_relaxation_time_by_axis_1e18_per_ohm_m_s": {"a": {"300 K": [null, 2.4, null, null], "600 K": [1.7, 2.5, null, null], "900 K": [3.1, 3.6, null, null]}, "b": {"300 K": [null, null, null, null], "600 K": [null, 2.6, null, null], "900 K": [3.2, 3.7, null, null]}, "c": {"300 K": [null, 2.5, null, null], "600 K": [1.7, 2.7, null, null], "900 K": [3.4, 4.0, null, null]}}, "undoped_seebeck_coefficient_microvolt_per_K": {"300 K": null, "600 K": -80, "900 K": -81}, "undoped_seebeck_coefficient_with_scattering_by_density_of_states_microvolt_per_K": {"300 K": null, "600 K": null, "900 K": null}, "undoped_seebeck_coefficient_by_axis_microvolt_per_K": {"a": {"300 K": null, "600 K": null, "900 K": -79}, "b": {"300 K": null, "600 K": null, "900 K": -78}, "c": {"300 K": null, "600 K": -87, "900 K": -86}}, "undoped_conductivity_over_relaxation_time_1e18_per_ohm_m_s": {"300 K": 0.56, "600 K": 1.7, "900 K": 3.2}, "undoped_conductivity_over_relaxation_time_by_axis_1e18_per_ohm_m_s": {"a": {"300 K": null, "600 K": 1.6, "900 K": 3.1}, "b": {"300 K": null, "600 K": null, "900 K": 3.2}, "c": {"300 K": null, "600 K": 1.7, "900 K": 3.4}}, "undoped_carriers_of_each_sign_per_cm3": {"300 K": 1.2e+18, "600 K": 6e+18, "900 K": 1.6e+19}, "fermi_level_above_the_conduction_band_bottom_eV": {"300 K": [0.1, 0.24, null, null], "600 K": [0.17, 0.23, null, null], "900 K": [0.24, 0.27, null, null]}, "conductivity_mass_in_electron_masses": {"300 K": [0.07, 0.12, null, null], "600 K": [0.11, 0.13, null, null], "900 K": [0.15, 0.16, null, null]}, "seebeck_mass_in_electron_masses": {"300 K": [null, 0.079, null, null], "600 K": [0.074, 0.086, null, null], "900 K": [0.1, 0.11, null, null]}, "highest_power_factor_over_relaxation_time_1e10_W_per_m_K2_s": {"300 K": null, "600 K": 2.3, "900 K": 4.8}, "doping_at_that_power_factor_per_cm3": {"300 K": null, "600 K": 4e+19, "900 K": 7e+19}, "seebeck_coefficient_at_that_power_factor_microvolt_per_K": {"300 K": null, "600 K": -58, "900 K": -73}, "gap_of_these_bands_eV": 0.01}, "ground_state": {"method": "r²SCAN", "program": "dft", "energy_above_hull_meV_per_atom": 15, "magnetic_order": "none"}, "notes_on_the_results": {"notes": ["The undoped crystal's own electrons and holes change the coefficient by 10 μV/K or more up to 10¹⁸ per cm³ at 300 K, up to 10¹⁹ at 600 K and up to 10¹⁹ at 900 K, and the second set's often at heavier doping and lower temperature too. Those values hang on the gap, and on giving electrons and holes the same relaxation time. r²SCAN usually makes a gap too narrow. HSE06 gives these bands a gap of 0.73 eV.", "The bands have next to no gap or overlap, against a gap or overlap of under 0.05 eV without spin–orbit coupling. A narrow gap or an overlap can change much with the method, and these results with it.", "Within 0.3 eV of their bottom, the conduction bands have minima at Γ (one valley).", "The sums count the calculated bands' states within 1.2 eV of the band edges, with BoltzTraP2's limit on the Fermi function's argument (fd._FD_XMAX) set to 60. For the second set, our script finds the mean squared velocity at each energy in bins of 0.005 meV, on up to eight randomly shifted k-meshes.", "BoltzTraP2 interpolated the bands from 325 k-points that symmetry leaves distinct, and misses further points near the edges by about 3 meV. The crystal's lattice planes lie up to 8.0 Å apart, so each k-point near a band edge was put on a line of 12 across the zone, at right angles to those planes. As a check, the sums were repeated with lines of half as many, and with a Fourier series that is smoother from one line to the next, and on a coarser mesh of the interpolated bands, each time with other random shifts. That changes the given tables of Seebeck coefficients and conductivities by 5% or less, with a coefficient's size taken as at least 86 μV/K and at most 500. Any that it changes by over 5%, or doesn't give, is null, as is an axis's coefficient wherever its conductivity is. So is any mass or power factor that rests on one, or itself changes by over 10%, or whose best doping isn't settled.", "If the real crystal has a gap, even HSE06 may leave it too narrow or closed, since the structure was relaxed without one, which can move the bonds that set it.", "A Seebeck coefficient is also null where the Fermi level would lie over 0.5 eV beyond the gap, which wasn't calculated.", "The highest power factor is sought among the dopings of 10¹⁷ to 10²¹ per cm³ that give the coefficient the carriers' own sign, and leave the Fermi level within 0.5 eV of the gap. At 900 K it is still rising at one of those limits. At 600 and 900 K its coefficient is under 100 μV/K in size, so the carriers' own conduction of heat would leave a poor thermoelectric."]}, "run_times": {"this_property": ["r²SCAN+SOC single point with band energies, 6 runs (16 atoms, 150 k-points): from 68 s (bands at 9 k-points) to 5.5 min (bands at 123 k-points) on 16 vCPUs, summing to 17 min.", "BoltzTraP2, band interpolation and Boltzmann transport, 4 runs (16 atoms, 18 bands): from 21 s (195 irreducible k-points) to 49 s (325 irreducible k-points) on 4 vCPUs (AMD EPYC), summing to 1.9 min.", "BoltzTraP2, band interpolation and search for valleys (16 atoms, 18 bands, 86 irreducible k-points): 5 s on 4 vCPUs (AMD EPYC).", "Together these used 4.6 vCPU-hours."]}}